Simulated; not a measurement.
{"material": "amorphous SiO₂/largely crystalline HfO₂ with an oxide layer of Sr, at 10.9×10¹⁴ cations/cm²", "family": "thinner and thicker dipole layers between amorphous silica and largely crystalline hafnia", "design": {"dopant": "Sr", "codopant": null, "share": 50, "cations": 12}, "added_cations_1e14_per_cm2": {"Sr": 10.88}, "method": "Learned potentials made this structure. NEP89 quenched the two films, and PET-MAD relaxed them, and then, with every mass set to 25 u, melted the middle of the stack at 5000 K, held it at 3200 K for 4.5 ps, cooled it to 1400 K in 9 ps and then to 100 K, and relaxed it. r²SCAN at 500 eV (PAW, Γ point, dipole correction) then relaxed it for up to 12 steps, towards 0.12 eV/Å. Atoms tagged 0 stayed where the potentials put them, and those tagged 2 moved as one body. The undoped stacks' and crystalline oxides' values were calculated beforehand in the DFT code, with the same PAW files. A threshold shift is the vacuum step of a blank, which is the same stack with a layer of HfO₂, less this stack's. The blank's layer has as many cations as this one. What HSE06 adds to the blank is taken from a blank with eight. No cell was tested for whether bonds still join the silica to the hafnia.", "check_against_measurements": "At this dose the method failed its check. With La, Al and Y, mean shifts from the blank were 0.37 V off, where predicting no shift gives 0.29, though the three came out in the measured order. From the stack with no layer, which wasn't the check's zero, they were 0.20 V off. The measured values were interpolated or scaled from other doses, and the other elements and quantities are unchecked at this one. Measured with Sr alone, in other stacks: the most negative of five caps of unknown dose (Kirsch et al., Applied Physics Letters, 2008), whose shifts were 0.25 to 0.6 V in size (Sivasubramani et al., VLSI Symposium 2007).", "limits": "There is no silicon channel, gate metal or fixed charge, and the layer was put at the interface by hand. The potentials have no explicit long-range electrostatics. PET-MAD's energies favour large dipoles more than r²SCAN's do, so it probably exaggerates differences between layers. The slab's free faces can set its gap. The melt's height is fixed by an assumed volume for each oxide, which the added thickness mostly repeats.", "note": "This is one small glass. Its step scatters from glass to glass by 0.6 to 1.2 V, depending on the layer, so only the mean of many is a prediction. A state's shares are as the DFT code divides it among the atoms, and another division would give other shares.", "zero_of_the_shifts": "The blank only adds HfO₂ to HfO₂, which should shift nothing, yet its vacuum step lies 0.41 ± 0.05 V from that of the stack with no layer, for an unknown cause. So the zero of these shifts is unsure by about that much, and those from the blank were mostly more negative than the measured ones.", "threshold_shift_of_all_cells_V": {"mean": -1.608, "standard_error": 0.092, "cells": 128, "mean_from_the_stack_with_no_layer": -1.198}, "r2SCAN": {"vacuum_step_hafnia_less_silica_eV": 2.659, "slab_gap_eV": 1.492, "highest_filled_state_shares": {"O": 0.91, "Si": 0.0, "Hf": 0.01, "Sr": 0.08}, "lowest_empty_state_shares": {"O": 0.7, "Si": 0.28, "Hf": 0.0, "Sr": 0.02}, "threshold_shift_V": -4.096, "largest_force_left_eV_per_angstrom": 0.071, "dopants": {"Sr": {"effective_coordination_number": 4.57, "oxygen_bond_angstrom": 2.459, "share_of_its_oxygens_on_Si": 0.45, "share_of_its_oxygens_on_Hf": 0.45}}, "Si_O_Si_bridges": 44, "oxygens_on_one_Si": 8, "O_O_bonds": 0}, "structure_from_the_learned_potentials": {"cell_angstrom": [10.5, 10.5, 30.0], "elements": "O O O O Si O Si O O O O O Si O O Si Si Si O Si Si O O O Si O Si O O Si O O O Si O O O O O Si Si O O Si O O O O O Si Si O O O O O O Si Si O Si O O O Si Si O O Si O O Si O Hf Hf O O O O O O O O O O O O Hf O O Hf Hf O O O Hf Hf O O Hf O Hf Hf O Hf Hf Hf Hf O O Hf O Hf O O O O O O O O O O Hf O O O O Hf Hf Hf Hf O O O O Hf O Hf O O Hf O O Sr O Sr O O Sr Sr O Sr O O O O Sr Sr O Sr Sr O O Sr Sr O Sr", "tags": "010011110010000101000110111100010010000011101100100010111111000110101101212112222211122112221222111211121121112222121111211121222112122222212111111111111111111111111111", "positions_angstrom": [[7.958, 3.794, 7.43], [6.361, 8.907, 9.803], [5.118, 6.359, 5.13], [9.864, 5.05, 5.879], [2.834, 9.808, 9.309], [0.888, 2.935, 9.642], [3.157, 4.312, 10.81], [6.98, 10.301, 14.335], [9.252, 0.925, 7.582], [0.346, 1.408, 5.448], [4.684, 4.695, 11.161], [6.62, 9.999, 7.444], [1.799, 3.466, 8.392], [5.679, 4.941, 7.219], [5.818, 0.955, 5.271], [9.428, 7.234, 14.124], [1.825, 1.175, 6.126], [8.23, 9.948, 13.404], [1.164, 7.209, 6.337], [4.845, 2.131, 5.822], [5.746, 4.946, 5.586], [6.373, 3.518, 9.503], [6.009, 2.496, 11.841], [1.703, 10.051, 6.132], [1.712, 1.901, 10.643], [7.702, 9.29, 11.975], [7.491, 6.494, 11.606], [7.183, 4.928, 11.639], [5.318, 7.782, 7.46], [0.31, 5.913, 6.911], [3.46, 8.271, 5.785], [2.783, 2.813, 11.479], [8.858, 8.914, 8.61], [5.643, 9.071, 8.393], [5.093, 9.927, 11.859], [2.117, 8.838, 8.21], [7.311, 4.863, 5.121], [4.976, 3.59, 5.07], [1.847, 2.175, 7.414], [2.095, 8.552, 6.612], [9.334, 7.465, 9.192], [0.605, 1.248, 11.578], [8.716, 0.813, 10.174], [9.296, 1.217, 5.952], [8.564, 6.719, 12.776], [3.155, 3.954, 9.167], [4.357, 10.012, 8.711], [9.771, 6.56, 7.936], [8.197, 6.757, 10.137], [6.4, 3.652, 7.903], [5.002, 7.804, 5.86], [8.697, 2.614, 5.376], [0.142, 7.534, 10.15], [8.28, 0.032, 5.402], [0.338, 10.05, 9.642], [8.992, 0.791, 12.92], [2.199, 5.432, 11.38], [9.41, 10.451, 8.939], [9.476, 1.56, 11.573], [2.489, 8.912, 10.616], [6.719, 10.214, 5.807], [3.318, 1.574, 5.548], [5.481, 2.404, 7.332], [9.217, 3.093, 11.575], [0.81, 8.905, 10.798], [8.514, 4.124, 5.934], [2.6, 0.864, 9.743], [6.064, 8.851, 5.182], [6.082, 3.895, 11.114], [6.096, 7.314, 11.83], [1.253, 4.799, 7.643], [6.216, 8.899, 11.458], [6.245, 2.4, 23.106], [8.735, 9.396, 20.824], [7.71, 2.398, 24.499], [10.054, 9.383, 19.333], [10.118, 4.162, 21.203], [0.992, 5.9, 23.11], [0.992, 9.405, 23.106], [0.995, 2.403, 23.116], [8.968, 9.413, 22.909], [3.756, 7.654, 24.865], [7.604, 4.113, 21.038], [10.08, 2.353, 19.322], [0.67, 7.82, 17.424], [6.562, 4.146, 24.928], [3.719, 9.414, 22.91], [0.834, 0.652, 19.408], [4.836, 9.491, 19.235], [3.754, 4.152, 24.876], [5.132, 7.648, 23.4], [7.714, 5.897, 24.498], [2.889, 3.99, 16.026], [1.317, 7.653, 24.918], [8.97, 2.401, 22.917], [5.126, 0.65, 23.398], [6.123, 4.096, 19.56], [2.106, 9.378, 19.2], [10.126, 0.638, 21.238], [10.376, 0.653, 23.401], [7.583, 0.616, 21.194], [6.123, 7.686, 19.41], [3.467, 9.376, 20.76], [6.567, 7.648, 24.924], [3.407, 5.884, 20.749], [6.177, 0.622, 19.776], [7.714, 9.402, 24.495], [3.378, 2.421, 20.752], [2.336, 0.695, 20.899], [4.858, 0.603, 21.312], [2.464, 5.9, 24.495], [6.242, 9.4, 23.11], [2.463, 2.402, 24.504], [9.002, 4.152, 24.872], [2.289, 4.133, 20.868], [1.31, 0.65, 24.928], [3.386, 7.541, 15.309], [6.159, 7.536, 17.402], [2.049, 5.879, 19.018], [7.28, 5.855, 19.308], [9.001, 0.65, 24.874], [10.109, 7.655, 21.266], [4.825, 4.127, 21.229], [8.678, 5.917, 20.837], [6.559, 0.65, 24.924], [2.33, 7.607, 20.951], [3.752, 0.653, 24.872], [1.314, 4.154, 24.93], [10.379, 7.653, 23.397], [8.74, 2.387, 20.812], [0.849, 7.621, 19.454], [10.378, 4.15, 23.404], [7.582, 7.705, 20.928], [8.969, 5.903, 22.913], [9.006, 7.654, 24.866], [3.722, 5.898, 22.912], [2.463, 9.405, 24.494], [3.719, 2.405, 22.918], [5.126, 4.147, 23.404], [4.774, 5.923, 19.302], [6.243, 5.896, 23.113], [0.739, 4.169, 19.366], [4.855, 7.699, 21.209], [4.817, 2.27, 19.346], [4.305, 2.409, 17.047], [6.032, 4.111, 17.505], [1.254, 5.932, 16.144], [0.376, 6.563, 13.832], [7.304, 2.298, 19.293], [8.289, 5.234, 17.251], [2.51, 7.48, 13.033], [0.607, 8.938, 12.325], [10.362, 5.125, 11.708], [2.094, 2.419, 18.894], [4.136, 0.399, 15.674], [8.859, 6.735, 15.521], [0.604, 0.395, 17.341], [9.239, 9.166, 17.101], [6.1, 1.083, 9.971], [0.067, 4.243, 17.397], [4.388, 5.798, 16.933], [2.452, 9.394, 16.83], [9.194, 8.889, 14.202], [7.389, 9.544, 19.12], [1.047, 2.472, 16.357], [5.002, 1.138, 13.597], [9.959, 5.961, 19.298], [5.477, 8.846, 15.607]]}, "structure_after_r2SCAN": {"cell_angstrom": [10.5, 10.5, 30.0], "elements": "O O O O Si O Si O O O O O Si O O Si Si Si O Si Si O O O Si O Si O O Si O O O Si O O O O O Si Si O O Si O O O O O Si Si O O O O O O Si Si O Si O O O Si Si O O Si O O Si O Hf Hf O O O O O O O O O O O O Hf O O Hf Hf O O O Hf Hf O O Hf O Hf Hf O Hf Hf Hf Hf O O Hf O Hf O O O O O O O O O O Hf O O O O Hf Hf Hf Hf O O O O Hf O Hf O O Hf O O Sr O Sr O O Sr Sr O Sr O O O O Sr Sr O Sr Sr O O Sr Sr O Sr", "tags": "010011110010000101000110111100010010000011101100100010111111000110101101212112222211122112221222111211121121112222121111211121222112122222212111111111111111111111111111", "positions_angstrom": [[7.958, 3.794, 7.43], [6.355, 8.893, 9.787], [5.118, 6.359, 5.13], [9.864, 5.05, 5.879], [2.838, 9.785, 9.339], [0.872, 2.91, 9.616], [3.136, 4.302, 10.776], [6.834, 10.189, 14.368], [9.252, 0.925, 7.582], [0.346, 1.408, 5.448], [4.66, 4.675, 11.132], [6.62, 9.999, 7.444], [1.799, 3.466, 8.392], [5.679, 4.941, 7.219], [5.818, 0.955, 5.271], [9.314, 7.137, 13.963], [1.825, 1.175, 6.126], [8.084, 9.887, 13.429], [1.164, 7.209, 6.337], [4.845, 2.131, 5.822], [5.746, 4.946, 5.586], [6.36, 3.487, 9.493], [5.949, 2.467, 11.844], [1.703, 10.051, 6.132], [1.67, 1.884, 10.651], [7.575, 9.329, 11.952], [7.44, 6.461, 11.461], [7.161, 4.897, 11.591], [5.318, 7.782, 7.46], [0.31, 5.913, 6.911], [3.46, 8.271, 5.785], [2.74, 2.818, 11.447], [8.858, 8.914, 8.61], [5.643, 9.071, 8.393], [4.972, 9.893, 11.758], [2.117, 8.838, 8.21], [7.311, 4.863, 5.121], [4.976, 3.59, 5.07], [1.847, 2.175, 7.414], [2.095, 8.552, 6.612], [9.291, 7.453, 9.188], [0.562, 1.264, 11.607], [8.709, 0.79, 10.179], [9.296, 1.217, 5.952], [8.61, 6.765, 12.483], [3.168, 3.919, 9.133], [4.357, 10.012, 8.711], [9.771, 6.56, 7.936], [8.068, 6.706, 9.954], [6.4, 3.652, 7.903], [5.002, 7.804, 5.86], [8.697, 2.614, 5.376], [0.048, 7.542, 10.2], [8.28, 0.032, 5.402], [0.336, 10.046, 9.636], [8.906, 0.718, 12.947], [2.154, 5.434, 11.244], [9.41, 10.442, 8.949], [9.419, 1.504, 11.626], [2.453, 8.854, 10.598], [6.719, 10.214, 5.807], [3.318, 1.574, 5.548], [5.481, 2.404, 7.332], [9.13, 3.032, 11.619], [0.779, 8.898, 10.817], [8.514, 4.124, 5.934], [2.576, 0.836, 9.772], [6.064, 8.851, 5.182], [6.048, 3.859, 11.115], [6.042, 7.263, 11.73], [1.253, 4.799, 7.643], [6.119, 8.862, 11.446], [5.728, 1.968, 22.73], [8.234, 8.979, 20.469], [7.193, 1.965, 24.123], [9.586, 8.979, 19.004], [9.606, 3.758, 20.818], [0.475, 5.468, 22.733], [0.476, 8.972, 22.73], [0.478, 1.971, 22.74], [8.451, 8.981, 22.532], [3.239, 7.222, 24.489], [7.095, 3.652, 20.687], [9.595, 1.951, 18.967], [0.213, 7.492, 17.081], [6.045, 3.713, 24.552], [3.202, 8.982, 22.534], [0.332, 0.256, 19.079], [4.354, 9.038, 18.728], [3.238, 3.72, 24.5], [4.615, 7.216, 23.024], [7.198, 5.465, 24.122], [2.416, 3.722, 15.514], [0.8, 7.22, 24.542], [8.454, 1.969, 22.541], [4.609, 0.218, 23.022], [5.653, 3.642, 19.204], [1.622, 8.991, 18.847], [9.613, 0.22, 20.86], [9.859, 0.221, 23.025], [7.069, 0.184, 20.832], [5.672, 7.207, 19.074], [2.998, 8.958, 20.368], [6.051, 7.216, 24.548], [2.922, 5.466, 20.352], [5.691, 0.201, 19.41], [7.198, 8.97, 24.119], [2.872, 2.022, 20.413], [1.837, 0.299, 20.525], [4.351, 0.119, 20.911], [1.948, 5.468, 24.119], [5.725, 8.967, 22.734], [1.946, 1.969, 24.127], [8.485, 3.72, 24.496], [1.776, 3.723, 20.493], [0.794, 0.218, 24.551], [3.316, 7.45, 15.175], [5.982, 7.007, 17.062], [1.538, 5.463, 18.636], [6.784, 5.386, 19.002], [8.485, 0.217, 24.497], [9.603, 7.222, 20.884], [4.315, 3.738, 20.829], [8.203, 5.472, 20.479], [6.042, 0.218, 24.548], [1.843, 7.193, 20.572], [3.236, 0.221, 24.496], [0.797, 3.722, 24.554], [9.863, 7.221, 23.02], [8.236, 1.951, 20.448], [0.361, 7.222, 19.118], [9.862, 3.717, 23.028], [7.088, 7.287, 20.547], [8.452, 5.471, 22.536], [8.49, 7.222, 24.489], [3.205, 5.466, 22.536], [1.946, 8.973, 24.117], [3.202, 1.973, 22.542], [4.61, 3.714, 23.027], [4.273, 5.525, 18.856], [5.726, 5.464, 22.737], [0.231, 3.753, 19.017], [4.36, 7.278, 20.796], [4.335, 1.851, 19.024], [3.626, 2.18, 16.831], [5.584, 3.673, 17.119], [0.843, 5.526, 16.025], [0.295, 6.537, 13.706], [6.822, 1.849, 18.906], [7.813, 4.958, 16.914], [2.476, 7.435, 13.041], [0.6, 9.029, 12.339], [10.366, 5.024, 11.776], [1.61, 2.043, 18.499], [3.692, 0.235, 15.444], [8.585, 6.446, 15.169], [0.089, 0.031, 16.996], [8.767, 8.83, 16.824], [6.117, 1.032, 10.054], [-0.437, 3.822, 17.01], [4.131, 5.472, 16.442], [1.956, 9.082, 16.516], [9.064, 8.778, 14.114], [6.907, 9.148, 18.71], [0.518, 2.066, 15.96], [4.832, 1.064, 13.648], [9.457, 5.558, 18.902], [5.189, 8.878, 15.964]]}, "run_times": ["melt and quench of 2 cells with the learned potential PET-MAD, 64 runs (168 atoms): 3,206 to 5,577 s each on 4 vCPUs (AMD EPYC, Intel Xeon).", "r²SCAN relaxation, 128 runs (168 atoms): 98 to 1,326 s each on 16 vCPUs (AMD EPYC, Intel Xeon).", "HSE06 single point, 4 runs (168 atoms): 426 to 1,154 s each on 16 vCPUs (AMD EPYC, Intel Xeon)."]}